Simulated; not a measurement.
{"formula": "SnNbO4", "space_group": "Cm", "property": "phonon spectrum", "method": {"name": "harmonic phonons by finite displacements in r²SCAN", "program": "Our DFT code for the forces and phonopy 4.13 for the interpolation, with our own scripts for the force constants and sums", "known_error": "In our tests of r²SCAN, 11 of 136 crystals with a measured structure had an imaginary mode, and in 7 crystals whose lowest mode was at 20i to 73i cm⁻¹, VASP's lay within 9 cm⁻¹ of it."}, "notes": ["The force constants are from frozen waves at 6 distinct wavevectors, on a superlattice that is at least 7 Å across.", "The LO–TO splitting is from Born charges and ε∞ found by perturbation theory in our DFT code with r²SCAN.", "The optical frequencies at Γ are without the shift of the longitudinal modes.", "The zone's boundary is listed only where a wave doubles the cell.", "The dispersion's lines are in the reciprocal axes of the conventional cell, and run from Γ up to the wave that doubles the primitive cell. A point with * is interpolated, which is least sure for the lowest branches, and can make a real mode imaginary. At ζ = 0 the longitudinal modes have their shift for that direction. On a superlattice under 10 Å across, a low mode with * can be off by half or more, as one was in our test of HfVGe.", "A negative frequency is an imaginary one.", "Wavevectors q are in the reciprocal axes of the conventional cell.", "The values leave out spin–orbit coupling.", "The remaining notes are on the crystal's structure and ground state.", "The gap in r²SCAN is typically 20 to 30% too narrow, by our tests."], "caution": "Some of these results are doubtful; see the notes after them.", "values": {"has_imaginary_modes": true, "most_imaginary_frequency_cm-1": -40, "most_imaginary_at": "q = (1/2, 1/2, 1/2)", "highest_frequency_cm-1": 890, "optical_frequencies_at_gamma_cm-1": [74, 90, 105, 126, 139, 158, 180, 184, 188, 190, 224, 227, 245, 247, 267, 282, 304, 318, 318, 368, 371, 405, 423, 465, 468, 493, 498, 551, 618, 659, 728, 788, 815], "highest_longitudinal_frequency_at_gamma_cm-1": 863, "frequencies_at_zone_boundary_cm-1": {"q = (1/2, 1/2, 1/2)": [-40, 93, 96, 118, 125, 126, 143, 154, 162, 184, 193, 208, 226, 252, 271, 294, 305, 310, 318, 338, 346, 371, 384, 401, 418, 450, 466, 480, 504, 571, 597, 672, 698, 758, 826, 890], "q = (1, 0, 1/2)": [38, 77, 88, 89, 114, 120, 129, 143, 149, 171, 177, 188, 200, 224, 234, 238, 245, 263, 272, 298, 321, 326, 363, 399, 422, 462, 467, 492, 494, 567, 594, 616, 677, 728, 821, 824], "q = (0, 0, 1/2)": [53, 70, 72, 85, 93, 103, 124, 138, 147, 161, 175, 191, 208, 227, 234, 245, 256, 260, 291, 311, 315, 343, 360, 398, 434, 451, 468, 483, 494, 523, 581, 674, 681, 728, 791, 857], "q = (1, 0, 0)": [58, 62, 75, 88, 88, 125, 133, 143, 165, 180, 183, 192, 192, 219, 223, 231, 254, 276, 282, 320, 329, 338, 348, 390, 421, 441, 468, 478, 494, 526, 604, 639, 663, 728, 790, 858], "q = (1/2, 1/2, 0)": [68, 78, 87, 109, 117, 125, 143, 151, 175, 183, 209, 220, 235, 258, 272, 282, 291, 307, 321, 345, 352, 365, 374, 387, 410, 430, 455, 492, 523, 571, 603, 639, 694, 770, 836, 879]}, "dispersion_cm-1": {"(ζ, 0, 0)": {"ζ = 0": [0, 0, 0, 74, 90, 112, 126, 139, 167, 180, 184, 188, 210, 224, 229, 247, 259, 280, 283, 317, 318, 347, 368, 387, 415, 443, 465, 477, 498, 522, 605, 637, 666, 728, 796, 850], "ζ = 1/2*": [37, 39, 73, 76, 88, 117, 133, 133, 167, 172, 184, 191, 205, 224, 229, 243, 250, 277, 282, 319, 320, 347, 358, 388, 418, 443, 466, 478, 496, 524, 605, 638, 665, 728, 793, 854], "ζ = 1": [58, 62, 75, 88, 88, 125, 133, 143, 165, 180, 183, 192, 192, 219, 223, 231, 254, 276, 282, 320, 329, 338, 348, 390, 421, 441, 468, 478, 494, 526, 604, 639, 663, 728, 790, 858]}, "(0, ζ, 0)": {"ζ = 0": [0, 0, 0, 78, 99, 105, 126, 145, 158, 180, 184, 190, 208, 227, 245, 246, 267, 282, 290, 304, 318, 368, 371, 390, 405, 423, 467, 469, 493, 551, 618, 659, 723, 783, 788, 815], "ζ = 1/12*": [-20, 14, 52, 87, 108, 122, 129, 150, 165, 182, 183, 189, 209, 231, 237, 247, 265, 285, 297, 304, 319, 366, 371, 391, 406, 422, 460, 484, 493, 552, 615, 657, 720, 780, 796, 817], "ζ = 1/2*": [67, 77, 86, 112, 119, 131, 140, 145, 177, 182, 210, 218, 238, 255, 271, 282, 292, 311, 317, 344, 350, 368, 376, 384, 409, 430, 456, 492, 523, 572, 603, 639, 694, 770, 836, 879], "ζ = 1": [58, 62, 75, 88, 88, 125, 133, 143, 165, 180, 183, 192, 192, 219, 223, 231, 254, 276, 282, 320, 329, 338, 348, 390, 421, 441, 468, 478, 494, 526, 604, 639, 663, 728, 790, 858]}, "(0, 0, ζ)": {"ζ = 0": [0, 0, 0, 74, 90, 105, 127, 139, 163, 180, 184, 188, 224, 226, 233, 247, 253, 276, 303, 307, 318, 345, 368, 395, 423, 462, 465, 476, 498, 522, 580, 653, 675, 728, 804, 859], "ζ = 1/4*": [32, 46, 74, 81, 88, 102, 127, 138, 142, 162, 181, 199, 208, 232, 236, 248, 252, 270, 297, 313, 317, 336, 367, 396, 430, 455, 467, 480, 496, 522, 580, 665, 677, 728, 798, 858], "ζ = 1/2": [53, 70, 72, 85, 93, 103, 124, 138, 147, 161, 175, 191, 208, 227, 234, 245, 256, 260, 291, 311, 315, 343, 360, 398, 434, 451, 468, 483, 494, 523, 581, 674, 681, 728, 791, 857]}}, "density_of_states": {"bin_width_cm-1": 50, "percent_of_modes": [1, 8, 11, 11, 10, 9, 9, 7, 6, 6, 3, 3, 3, 4, 2, 2, 4, 2], "percent_imaginary": 0.1}, "mean_frequency_cm-1": null, "zero_point_energy_meV_per_atom": null, "vibrational_entropy_J_per_K_mol_atoms": null, "isochoric_heat_capacity_J_per_K_mol_atoms": null}, "structure": {"cell": {"a": 13.219, "b": 3.832, "c": 6.277, "beta": 92.77}, "sites": [["Sn", "2a", 0, 0, 0], ["Sn", "2a", 0.4258, 0, 0.5137], ["Nb", "2a", 0.1408, 0, 0.5001], ["Nb", "2a", 0.2807, 0, 0.9718], ["O", "2a", 0.1363, 0, 0.8231], ["O", "2a", 0.1887, 0, 0.2219], ["O", "2a", 0.2797, 0, 0.6095], ["O", "2a", 0.3797, 0, 0.2095], ["O", "2a", 0.4414, 0, 0.8373], ["O", "2a", 0.5977, 0, 0.4812], ["O", "2a", 0.7957, 0, 0.9326], ["O", "2a", 0.9764, 0, 0.5171]], "relaxed_in": "r²SCAN", "starting_structure": "a calculated one from the Alexandria database"}, "ground_state": {"method": "r²SCAN", "program": "our DFT code", "energy_above_hull_meV_per_atom": 103, "magnetic_order": "none"}, "notes_on_the_results": {"notes": ["There are imaginary modes at 1 of the 6 wavevectors that were calculated. The lowest calculated mode is 40i cm⁻¹ at q = (1/2, 1/2, 1/2). It has 62% of its kinetic energy on O and 36% on Sn. O moves furthest. So the crystal would distort at 0 K, unless zero-point motion prevents it. Heat can make such a structure stable, which harmonic phonons can't show.", "The sums over the modes don't count as values, since they need every mode to be real. With every imaginary mode, which is 0.1% of all, taken as a real one of the same size, the sums over the zone give a mean frequency of 346 cm⁻¹, a zero-point energy of 64.3 meV per atom, and at 298 K an entropy of 20.9 and a heat capacity of 19.3 J/(K·mol of atoms)."]}, "run_times": {"this_property": ["Our DFT code, r²SCAN single point, 193 runs: from 9 s (12 atoms, 192 k-points) to 42 s (24 atoms, 96 k-points) on 16 vCPUs (AMD EPYC), summing to 68 min.", "Our DFT code, r²SCAN DFPT permittivity and Born charges with their ground state (12 atoms, 120 k-points, further k-points of its own for the field's response): 2.2 min on 4 vCPUs (Intel Xeon Platinum 8488C).", "phonopy, phonon spectrum and thermal properties from given force constants (12 atoms): 6 s on 4 vCPUs (AMD EPYC).", "phonopy, phonon density of states from given force constants (12 atoms): 4 s on 4 vCPUs (AMD EPYC).", "phonopy, phonon dispersion from given force constants (12 atoms): 2 s on 4 vCPUs (AMD EPYC).", "Together these used 18 vCPU-hours."]}}